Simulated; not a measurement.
{"formula": "SrCa3Ga2", "space_group": "Pmc2_1", "property": "optical response and colour of a metal", "method": {"name": "r²SCAN", "program": "dft", "known_error": "In our tests on 21 metals, its reflectance near 633 nm missed the measured one by 4 percentage points in the median, but by 19 to 28 in copper, TiN and AuAl₂, and in an earlier test by 38 in VN."}, "notes": ["The spectrum is that of independent particles, without local fields or spin–orbit coupling. The free electrons' damping isn't calculated, but taken as 0.1 eV. The transitions between bands are smeared by 0.1 eV, and their lifetimes, which would smooth peaks and dips, are left out.", "A reflectance is a flat surface's at normal incidence, and the colour is that of its mirror reflection in daylight. They and ε are means over polarisations. The film is free-standing and has that mean ε, and the sunlight is AM1.5G. The sphere is far smaller than the wavelength, and a value for a range is a mean over photon energy.", "The lowest plasmon is taken as the first energy at which ε₁ rises through zero with an ε₂ under 2, or under 5 if that zero is sharp. The strongest peak of energy loss can lie far higher. Over 8 eV ε₁ often grazes zero, so the plasmon can be many eV wide, and another zero could have counted. Its energy hasn't been tested against measurement."], "values": {"unscreened_plasma_energy_of_free_electrons_eV": 1.7, "least_unscreened_plasma_energy_over_polarisations_eV": 1.18, "polarisation_of_plasmon_and_onset": "along a", "lowest_plasmon_eV": 10.66, "interband_onset_eV": null, "reflectance_percent": {"450 nm": 56, "550 nm": 58, "633 nm": 54, "650 nm": 54}, "permittivity_at_633_nm": {"ε1": -3.1, "ε2": 17}, "interband_ε2": {"0.5 eV": 49, "0.75 eV": 24, "1 eV": 17, "1.25 eV": 18, "1.5 eV": 23, "2 eV": 17, "3 eV": 5.3, "5 eV": 2.9}, "plasmonic_quality_−ε1/ε2_at_633_nm": 0.18, "colour_CIELAB": {"L*": 80, "a*": -4, "b*": 1, "C*": 4}, "sunlight_absorbed_by_an_opaque_piece_percent": 46, "daylight_through_a_10_nm_film_percent": 30, "width_of_hyperbolic_range_eV": 0.0, "absorption_of_a_small_sphere_in_water_um2_per_um3": {"400 to 700 nm": 28, "700 to 1350 nm": 6.4}, "mean_interband_ε2_from_800_to_2500_nm": 23}, "structure": {"cell": {"a": 5.143, "b": 9.604, "c": 7.513}, "sites": [["Sr", "2a", 0, 0.0657, 0], ["Ca", "2a", 0, 0.3246, 0.3709], ["Ca", "2b", 0.5, 0.1858, 0.6811], ["Ca", "2b", 0.5, 0.4337, 0.054], ["Ga", "2a", 0, 0.3654, 0.78], ["Ga", "2b", 0.5, 0.1418, 0.2725]], "relaxed_in": "r²SCAN", "starting_structure": "a calculated one from the Alexandria database"}, "ground_state": {"method": "r²SCAN", "program": "dft", "energy_above_hull_meV_per_atom": 33, "magnetic_order": "none"}, "notes_on_the_results": {"notes": ["The free electrons' plasma energy is 1.70 eV (2.1 along a, 1.2 along b and 1.7 along c). The plasmon is given for light polarised along a, where the crystal conducts best. That polarisation's ε₁ first rises through zero at 0.99 eV, but with an ε₂ of 12 that is too damped to count as a plasmon. The lowest zero that is sharp, or has little loss, is the plasmon at 10.66 eV.", "Up to 8 eV, the mean ε₂ of the transitions between bands has local peaks of 23 at 1.5 eV and 4.5 at 5.8 eV. For light polarised along a, the ε₂ of the transitions between bands is already over 1 at 0.3 eV, the lowest energy that is looked at, so no onset is given. A clear window, in which it stays under 1 just above the plasmon, is looked for only where the plasmon lies under 5 eV.", "At 633 nm, by axis, ε is 0.47 + 12i along a, −5.8 + 18i along b and −4.0 + 23i along c. Depending on the polarisation, it reflects 45% along a, 59% along b and 59% along c, a contrast of 14 points.", "Between 0.5 and 5 eV, a small sphere of it in water absorbs with its most prominent peak at 4.68 eV, where its cross-section for each volume is 102 μm² per μm³ and ε is −2.4 + 4.3i for the polarisation that absorbs most. The sphere's plasmon needs ε₁ near −3.5 and a small ε₂.", "From 1.60 eV to 2.26 eV, ε₁ is negative for one polarisation and positive for another, and that is the widest of several such stretches. But to count as hyperbolic it has to be larger in size than ε₂ in both, and no such range is 0.05 eV wide. Within that stretch it comes nearest at 1.65 eV, where ε is 1.7 + 15i along a, −2.9 + 29i along b and 0.14 + 23i along c."]}, "run_times": {"this_property": ["r²SCAN single point with independent-particle optics (12 atoms, 168 k-points, 84-point k-mesh for the optics, 208 bands, k·p interpolation between the k-points): 1.8 min on 4 vCPUs (AMD EPYC)."]}}